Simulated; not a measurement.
{"formula": "CaPdAuGa2", "space_group": "I-4m2", "property": "Mössbauer parameters", "of": {"nucleus": "197Au"}, "method": {"name": "r²SCAN", "program": "dft", "known_error": "Those of linear gold(I) were 11 to 38% too small, and those of square-planar gold(III) up to 1.9 mm/s off, most of all where the measured one is near zero."}, "notes": ["Spin–orbit coupling is left out, which can move the gradients at and beside Au. In our tests it moved some heavy elements' by next to nothing, and Bi's in Bi₂Se₃ by over half.", "The line was fitted to shifts from −1.47 to +2.45 mm/s, so one outside that range may be further off."], "values": {"sites": {"Au": {"isomer_shift_mm_per_s": null, "quadrupole_splitting_mm_per_s": 0.85, "Vzz_1e21_V_per_m2": 7.97, "asymmetry": 0, "Vzz_axis": "along c"}}}, "structure": {"cell": {"a": 4.426, "c": 10.028}, "sites": [["Ca", "2a", 0, 0, 0], ["Pd", "2c", 0, 0.5, 0.25], ["Au", "2d", 0, 0.5, 0.75], ["Ga", "4e", 0, 0, 0.3745]], "relaxed_in": "r²SCAN", "starting_structure": "a calculated one from the Alexandria database"}, "ground_state": {"method": "r²SCAN", "program": "dft", "energy_above_hull_meV_per_atom": 68, "magnetic_order": "none"}, "notes_on_the_results": {"notes": ["The parameters are for atoms at rest. Velocities are for the γ ray of 77.3 keV. The splitting has the sign of eQVzz, for the ground level's tabulated quadrupole moment Q of +547 mb (Stone, IAEA, INDC(NDS)-0833, 2021).", "At Au the isomer shift comes out as +3.61 mm/s.", "At Au, a coarser mesh of k-points changes the quadrupole splitting by 0.05 mm/s.", "By Löwdin's projections in the DFT code, Au's d orbitals hold 9.58 electrons, and dxy + dx²−y² − (dxz + dyz)/2 − dz² is −0.02, with z along the axis of Vzz. These counts move charge from anions to cations, so they compare only between sites with like neighbours, and to about 0.03 electron. A positive imbalance makes Vzz more positive, but uneven p orbitals, which aren't counted, often outweigh it.", "The isomer shift is against a source in Pt, from the density at the nucleus by a straight line that is fitted to the measured shifts of 12 sites. It misses those by nearly a fifth of their range, so the shift isn't given as a value."]}, "run_times": {"this_property": ["r²SCAN single point with electric field gradients (5 atoms, 4,000 k-points): 66 s on 4 vCPUs (Intel Xeon).", "r²SCAN single point with electric field gradients on a coarser k-mesh as a check (5 atoms, 2,025 k-points): 27 s on 4 vCPUs (Intel Xeon).", "r²SCAN single point (5 atoms, 864 k-points): 19 s on 4 vCPUs (Intel Xeon).", "Together these used 7.5 vCPU-minutes."]}}